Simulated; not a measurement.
{"material": "amorphous SiO₂/largely crystalline HfO₂ with an oxide layer of 75% P and 25% Nb", "family": "dipole layers between amorphous silica and largely crystalline hafnia", "design": {"dopant": "Nb", "codopant": "P", "share": 75}, "added_cations_1e14_per_cm2": {"Nb": 1.81, "P": 5.44}, "method": "Learned potentials made this structure. NEP89 quenched the two films, and PET-MAD relaxed them, and then, with every mass set to 25 u, melted the middle of the stack at 5000 K, held it at 3200 K for 4.5 ps, cooled it to 1400 K in 9 ps and then to 100 K, and relaxed it. r²SCAN at 500 eV (PAW, Γ point, dipole correction) then relaxed it for up to 12 steps, towards 0.12 eV/Å. Atoms tagged 0 stayed where the potentials put them, and those tagged 2 moved as one body. The undoped stacks' and crystalline oxides' values were calculated beforehand in the DFT code, with the same PAW files. A threshold shift is the vacuum step of a blank, which is the same stack with a layer of HfO₂, less this stack's. Each film's order is measured by the strongest Bragg peak of its outermost 12 cations, which is 1 in a perfect crystal. With only that many atoms, even a glass has a sizeable peak by chance. They are mostly atoms that are held during the melt, so either film can be less ordered nearer the layer. A cell counts only if a chain of bonds to oxygen joins the silica to the hafnia. By our own rule, a bond is within 1.25 times the sum of two covalent radii, or 3.1 Å for Ag, Cd, Hg, Tl, Pb, Bi and Po. This test wasn't applied to the blank's cells, or to those of the check against measurements. In trials with P alone, no chain of bonds joined the silica to the hafnia in 3 of 16 cells. The shift of such a cell is that of two separate faces with the oxide between them, and not of a bonded gate stack.", "check_against_measurements": "This method missed its check: for six elements, differences between mean shifts were 0.32 V off, where 0.25 was allowed and predicting no change gives 0.44. That supports a large change's direction, and not its size. The other quantities are unchecked. No measured shift was compared for Nb. No measured shift was compared for P.", "limits": "There is no silicon channel, gate metal or fixed charge, and the layer was put at the interface by hand. The potentials have no explicit long-range electrostatics. PET-MAD's energies favour large dipoles more than r²SCAN's do, so it probably exaggerates differences between layers. The slab's free faces can set its gap. The melt's height is fixed by an assumed volume for each oxide, which the added thickness mostly repeats.", "zero_of_the_shifts": "The blank only adds HfO₂ to HfO₂, which should shift nothing, yet its vacuum step lies 0.26 ± 0.05 V from that of the stack with no layer, for an unknown cause. So the zero of these shifts is unsure by about that much, and those from the blank were mostly more negative than the measured ones.", "threshold_shift_of_all_cells_V": {"mean": -0.595, "standard_error": 0.086, "cells": 114, "mean_from_the_stack_with_no_layer": -0.318}, "r2SCAN": {"vacuum_step_hafnia_less_silica_eV": -1.661, "slab_gap_eV": 2.967, "highest_filled_state_shares": {"O": 0.94, "Si": 0.01, "Hf": 0.0, "P": 0.05, "Nb": 0.0}, "lowest_empty_state_shares": {"O": 0.35, "Si": 0.0, "Hf": 0.07, "P": 0.0, "Nb": 0.58}, "threshold_shift_V": 0.266, "largest_force_left_eV_per_angstrom": 0.106, "dopants": {"Nb": {"effective_coordination_number": 4.37, "oxygen_bond_angstrom": 1.913, "share_of_its_oxygens_on_Si": 0.0, "share_of_its_oxygens_on_Hf": 1.0}, "P": {"effective_coordination_number": 3.9, "oxygen_bond_angstrom": 1.535, "share_of_its_oxygens_on_Si": 0.09, "share_of_its_oxygens_on_Hf": 0.77}}, "strongest_Bragg_peak_of_the_outermost": {"Hf": 1.0, "Si": 0.65}, "fewest_bonds_to_cut_to_part_the_films": 4, "Si_O_Si_bridges": 46, "oxygens_on_one_Si": 4, "O_O_bonds": 0}, "structure_from_the_learned_potentials": {"cell_angstrom": [10.5, 10.5, 30.0], "elements": "O O Si O Si O O O O O Si Si O O O O O O O Si O O Si O O O O O Si O O O O Si O Si O Si O O Si O O O Si O O O Si O Si Si Si Si Si O O O O O O O O O Si Si Si Si O Si O Si O O O Hf O O O O O O O Hf Hf O O O O O Hf Hf O O O O O O Hf Hf O O Hf O Hf O O Hf Hf O Hf Hf O O Hf O Hf O O Hf O O O O O O Hf O Hf O O Hf O O O Hf O Hf Hf O O Hf Hf O O O P P O O O P O P O O P O P O O O O O O O O Nb Nb O O O", "tags": "1110110010000111110001001100101010111010100110110100000000110000011111112122121211122221112122111121111112211221122212222121222211221112112221121111111111111111111111111111", "positions_angstrom": [[2.343, 3.822, 12.274], [10.17, 4.653, 9.35], [1.247, 0.669, 9.165], [2.556, 7.418, 8.604], [1.513, 2.874, 13.311], [8.288, 1.423, 13.273], [2.048, 0.667, 7.777], [3.734, 3.728, 5.843], [1.264, 9.626, 9.669], [0.396, 8.59, 7.559], [4.088, 7.032, 8.254], [5.14, 9.681, 6.724], [4.251, 5.845, 7.166], [2.351, 1.464, 13.045], [4.122, 0.115, 11.223], [8.034, 3.915, 12.303], [0.173, 7.28, 9.732], [0.663, 5.556, 11.572], [7.866, 5.01, 7.454], [4.957, 4.532, 6.528], [5.914, 10.472, 7.926], [8.238, 10.473, 9.2], [1.022, 4.642, 8.417], [4.654, 8.32, 7.464], [8.798, 2.012, 10.762], [6.209, 9.136, 10.078], [7.579, 8.41, 7.755], [7.849, 2.363, 8.194], [8.93, 2.546, 12.284], [9.134, 9.117, 5.682], [1.506, 3.371, 14.878], [1.551, 3.405, 7.505], [7.066, 4.22, 9.837], [1.189, 8.236, 8.907], [6.339, 10.421, 12.348], [10.107, 5.937, 10.415], [4.902, 8.108, 11.903], [7.139, 3.821, 8.274], [3.389, 6.033, 11.586], [9.204, 5.132, 5.311], [2.158, 5.041, 11.24], [6.347, 9.361, 5.649], [3.873, 10.435, 6.051], [2.19, 4.804, 9.587], [5.366, 9.575, 11.391], [7.524, 7.031, 5.568], [6.084, 5.724, 11.736], [10.462, 2.74, 12.776], [2.306, 0.413, 6.193], [1.937, 1.327, 10.483], [7.704, 5.474, 5.906], [7.001, 9.549, 8.749], [0.225, 5.644, 5.699], [2.143, 3.384, 5.963], [7.676, 8.526, 6.129], [5.615, 3.677, 7.745], [6.231, 4.824, 5.499], [2.024, 1.841, 5.46], [4.917, 6.692, 9.585], [10.342, 1.382, 8.814], [0.423, 7.21, 5.243], [0.58, 5.734, 7.293], [1.295, 9.807, 5.528], [1.266, 4.502, 5.134], [0.193, 8.676, 5.968], [4.84, 6.635, 11.214], [7.431, 4.974, 11.215], [8.783, 1.485, 9.24], [8.59, 6.086, 10.926], [7.12, 0.392, 13.654], [8.057, 7.705, 15.971], [2.634, 0.534, 11.74], [9.134, 6.822, 23.031], [6.231, 0.919, 14.871], [7.384, 9.574, 24.805], [5.637, 8.286, 24.425], [9.017, 5.484, 19.265], [2.138, 4.302, 22.841], [1.985, 7.098, 19.742], [3.888, 1.892, 24.863], [2.525, 2.339, 18.035], [4.274, 7.989, 17.552], [5.972, 0.431, 18.81], [9.14, 3.043, 24.429], [0.386, 0.458, 23.33], [5.642, 4.294, 22.844], [0.39, 1.892, 24.858], [1.196, 9.872, 14.368], [10.468, 7.504, 17.451], [0.151, 8.373, 20.425], [9.135, 8.286, 24.423], [9.289, 4.093, 20.774], [3.881, 9.576, 24.799], [7.385, 7.134, 24.851], [7.445, 5.034, 21.206], [3.672, 0.498, 21.095], [3.97, 8.507, 20.481], [3.215, 3.104, 20.494], [7.386, 5.703, 23.325], [3.968, 7.027, 19.17], [5.828, 2.447, 20.545], [3.396, 5.003, 18.817], [4.949, 4.179, 20.052], [3.022, 8.163, 14.008], [2.061, 4.817, 20.495], [3.883, 7.136, 24.851], [3.886, 4.331, 24.797], [1.786, 1.717, 20.062], [2.13, 9.124, 20.774], [0.382, 9.577, 24.796], [3.884, 5.705, 23.325], [8.985, 8.92, 17.344], [0.947, 5.055, 18.513], [7.39, 1.89, 24.866], [3.886, 0.458, 23.337], [0.388, 4.333, 24.792], [3.816, 7.365, 15.776], [5.64, 9.544, 22.846], [2.137, 6.824, 23.027], [5.64, 3.04, 24.431], [2.139, 1.572, 23.043], [10.388, 9.983, 16.43], [5.636, 6.818, 23.035], [0.243, 5.625, 21.16], [2.133, 9.548, 22.841], [9.138, 4.297, 22.842], [2.139, 3.044, 24.427], [5.639, 1.569, 23.05], [6.312, 1.375, 16.792], [8.269, 1.745, 17.418], [9.137, 1.572, 23.045], [7.388, 0.455, 23.338], [0.752, 0.298, 21.087], [3.85, 5.602, 21.187], [5.672, 8.225, 15.096], [2.135, 8.288, 24.42], [5.722, 6.051, 19.313], [7.429, 6.582, 19.987], [0.385, 5.707, 23.319], [7.39, 4.33, 24.799], [9.13, 9.547, 22.844], [8.853, 9.323, 20.775], [2.094, 4.191, 16.65], [0.386, 7.137, 24.847], [0.642, 3.192, 20.703], [2.474, 0.029, 18.735], [9.147, 1.527, 18.657], [1.715, 8.651, 13.369], [0.135, 1.732, 18.506], [7.493, 8.013, 21.285], [7.735, 9.443, 14.236], [7.039, 8.723, 15.432], [7.122, 9.764, 16.646], [5.296, 4.16, 16.642], [3.914, 3.604, 16.208], [8.583, 7.995, 19.048], [1.301, 9.817, 15.896], [5.298, 5.651, 16.381], [2.906, 0.932, 17.542], [8.944, 10.476, 18.959], [2.133, 8.698, 16.396], [4.301, 0.827, 17.011], [8.626, 2.415, 19.805], [1.974, 0.692, 16.29], [0.619, 7.716, 13.174], [6.337, 3.283, 15.934], [2.038, 9.55, 12.139], [5.615, 0.665, 20.541], [0.118, 6.708, 19.066], [7.39, 0.259, 21.228], [2.485, 5.946, 16.058], [5.537, 3.626, 18.12]]}, "structure_after_r2SCAN": {"cell_angstrom": [10.5, 10.5, 30.0], "elements": "O O Si O Si O O O O O Si Si O O O O O O O Si O O Si O O O O O Si O O O O Si O Si O Si O O Si O O O Si O O O Si O Si Si Si Si Si O O O O O O O O O Si Si Si Si O Si O Si O O O Hf O O O O O O O Hf Hf O O O O O Hf Hf O O O O O O Hf Hf O O Hf O Hf O O Hf Hf O Hf Hf O O Hf O Hf O O Hf O O O O O O Hf O Hf O O Hf O O O Hf O Hf Hf O O Hf Hf O O O P P O O O P O P O O P O P O O O O O O O O Nb Nb O O O", "tags": "1110110010000111110001001100101010111010100110110100000000110000011111112122121211122221112122111121111112211221122212222121222211221112112221121111111111111111111111111111", "positions_angstrom": [[2.364, 3.776, 12.252], [10.171, 4.645, 9.346], [1.232, 0.668, 9.15], [2.556, 7.418, 8.604], [1.513, 2.828, 13.27], [8.282, 1.413, 13.252], [2.048, 0.667, 7.777], [3.734, 3.728, 5.843], [1.246, 9.632, 9.659], [0.396, 8.59, 7.559], [4.088, 7.032, 8.254], [5.14, 9.681, 6.724], [4.251, 5.845, 7.166], [2.348, 1.414, 13.018], [4.127, 0.112, 11.175], [8.038, 3.913, 12.3], [0.196, 7.267, 9.744], [0.669, 5.496, 11.565], [7.866, 5.01, 7.454], [4.957, 4.532, 6.528], [5.914, 10.472, 7.926], [8.219, 10.474, 9.232], [1.022, 4.642, 8.417], [4.654, 8.32, 7.464], [8.791, 2.019, 10.749], [6.18, 9.075, 10.032], [7.579, 8.41, 7.755], [7.849, 2.363, 8.194], [8.926, 2.542, 12.268], [9.134, 9.117, 5.682], [1.492, 3.311, 14.832], [1.551, 3.405, 7.505], [7.071, 4.231, 9.835], [1.189, 8.236, 8.907], [6.377, 10.416, 12.218], [10.121, 5.923, 10.417], [4.883, 8.102, 11.878], [7.139, 3.821, 8.274], [3.398, 6.0, 11.587], [9.204, 5.132, 5.311], [2.169, 5.005, 11.229], [6.347, 9.361, 5.649], [3.873, 10.435, 6.051], [2.199, 4.792, 9.579], [5.356, 9.553, 11.333], [7.524, 7.031, 5.568], [6.096, 5.73, 11.742], [10.465, 2.705, 12.736], [2.306, 0.413, 6.193], [1.934, 1.332, 10.457], [7.704, 5.474, 5.906], [7.001, 9.549, 8.749], [0.225, 5.644, 5.699], [2.143, 3.384, 5.963], [7.676, 8.526, 6.129], [5.615, 3.677, 7.745], [6.231, 4.824, 5.499], [2.024, 1.841, 5.46], [4.914, 6.671, 9.581], [10.327, 1.371, 8.793], [0.423, 7.21, 5.243], [0.58, 5.734, 7.293], [1.295, 9.807, 5.528], [1.266, 4.502, 5.134], [0.193, 8.676, 5.968], [4.84, 6.617, 11.205], [7.441, 4.978, 11.212], [8.773, 1.483, 9.236], [8.605, 6.083, 10.931], [7.13, 0.344, 13.548], [8.058, 7.578, 15.742], [2.638, 0.52, 11.692], [9.036, 6.616, 22.839], [6.177, 0.784, 14.753], [7.287, 9.368, 24.613], [5.54, 8.079, 24.233], [8.938, 5.261, 19.068], [2.041, 4.096, 22.65], [1.896, 6.917, 19.538], [3.791, 1.686, 24.672], [2.47, 2.224, 17.882], [4.291, 7.877, 17.402], [5.882, 0.218, 18.65], [9.043, 2.837, 24.238], [0.288, 0.252, 23.139], [5.545, 4.087, 22.653], [0.292, 1.686, 24.666], [1.119, 9.76, 14.242], [10.455, 7.337, 17.283], [0.058, 8.157, 20.293], [9.038, 8.08, 24.232], [9.203, 3.892, 20.588], [3.784, 9.37, 24.607], [7.288, 6.928, 24.66], [7.357, 4.854, 21.011], [3.564, 0.309, 20.925], [3.879, 8.319, 20.301], [3.135, 2.926, 20.316], [7.288, 5.496, 23.133], [3.879, 6.859, 18.968], [5.722, 2.238, 20.361], [3.313, 4.808, 18.613], [4.867, 3.98, 19.861], [2.955, 8.056, 13.881], [1.977, 4.629, 20.31], [3.786, 6.93, 24.659], [3.789, 4.125, 24.605], [1.712, 1.53, 19.903], [2.036, 8.922, 20.6], [0.284, 9.371, 24.604], [3.787, 5.499, 23.133], [8.953, 8.735, 17.164], [0.866, 4.877, 18.34], [7.293, 1.684, 24.674], [3.789, 0.252, 23.145], [0.29, 4.126, 24.601], [3.813, 7.292, 15.62], [5.542, 9.338, 22.655], [2.039, 6.618, 22.835], [5.543, 2.834, 24.24], [2.042, 1.366, 22.851], [10.365, 9.842, 16.335], [5.538, 6.612, 22.843], [0.148, 5.433, 20.97], [2.036, 9.342, 22.649], [9.041, 4.091, 22.65], [2.042, 2.838, 24.235], [5.542, 1.363, 22.858], [6.259, 1.245, 16.655], [8.226, 1.572, 17.264], [9.039, 1.366, 22.854], [7.29, 0.249, 23.146], [0.668, 0.098, 20.902], [3.755, 5.413, 20.993], [5.673, 8.114, 14.898], [2.038, 8.082, 24.229], [5.614, 5.867, 19.145], [7.344, 6.371, 19.764], [0.288, 5.501, 23.128], [7.293, 4.124, 24.608], [9.033, 9.341, 22.653], [8.75, 9.108, 20.591], [2.114, 4.116, 16.585], [0.289, 6.93, 24.655], [0.559, 3.01, 20.518], [2.426, -0.098, 18.54], [9.09, 1.322, 18.501], [1.674, 8.58, 13.222], [0.076, 1.523, 18.36], [7.393, 7.792, 21.071], [7.744, 9.382, 14.09], [7.035, 8.615, 15.246], [7.092, 9.608, 16.496], [5.309, 4.026, 16.469], [3.919, 3.498, 16.056], [8.538, 7.775, 18.847], [1.267, 9.714, 15.762], [5.342, 5.518, 16.23], [2.85, 0.829, 17.368], [8.873, 10.271, 18.788], [2.137, 8.626, 16.269], [4.243, 0.731, 16.836], [8.56, 2.193, 19.658], [1.92, 0.607, 16.115], [0.57, 7.677, 12.953], [6.349, 3.147, 15.768], [2.062, 9.521, 12.052], [5.52, 0.451, 20.377], [0.022, 6.523, 18.895], [7.307, 0.051, 21.045], [2.528, 5.876, 15.992], [5.534, 3.455, 17.953]]}, "notes_on_the_results": {"note": "This is one small cell. Its step scatters from cell to cell by 0.6 to 1.2 V, depending on the layer, so only the mean of many is a prediction. A state's shares are as the DFT code divides it among the atoms, and another division would give other shares. In 30 of the 114 cells in the mean, cutting 3 bonds or fewer would part the two films. The other 84 have a mean shift of −0.62 ± 0.10 V."}, "run_times": ["melt and quench of 2 cells with the learned potential PET-MAD, 64 runs (172 atoms): 2,128 to 6,033 s each on 4 vCPUs (AMD EPYC, Intel Xeon).", "r²SCAN relaxation, 127 runs (172 atoms): 105 to 955 s each on 16 vCPUs (AMD EPYC, Intel Xeon).", "HSE06 single point, 3 runs (172 atoms): 422 to 523 s each on 16 vCPUs (AMD EPYC, Intel Xeon)."]}